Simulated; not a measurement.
{"formula": "C14H28MnN2O12S2", "space_group": "P-1", "property": "Bader charges", "method": {"name": "r²SCAN+rVV10, with Bader's analysis of the density", "program": "our DFT code", "known_error": "In our tests on over 100 crystals, our DFT code's and VASP's mean charges of an element differed by 0.01 e in the median, and by about 0.3 e at most, in perchlorates, where our DFT code's match a calculation with all the electrons."}, "notes": ["Sites are numbered by element in the order of the structure's list, and are given only where an element's atoms differ by 0.05 e or more.", "A Bader charge is not an oxidation state: in a salt it's usually smaller, and in an alloy it also counts how the atoms share the space.", "Our own script averages the atoms' charges, and gives any maximum of the density on a bond between two like atoms of a non-metal or metalloid to those atoms.", "The remaining notes are on the crystal's structure and ground state.", "Without a U, the gap in r²SCAN+rVV10 of a compound with moments on an open d shell can be several times too narrow.", "r²SCAN+rVV10 can choose the wrong magnetic order, or give one to a crystal that really has none."], "caution": "The crystal's structure or ground state is in some doubt; see the notes after the results.", "structure": {"cell": {"a": 6.599, "b": 7.998, "c": 10.858, "alpha": 81.87, "beta": 78.39, "gamma": 75}, "sites": [["N", "2i", 0.3126, 0.5998, 0.8129], ["H", "2i", 0.001, 0.42, 0.4162], ["H", "2i", 0.0833, 0.2131, 0.6039], ["H", "2i", 0.1637, 0.6829, 0.8299], ["H", "2i", 0.1603, 0.975, 0.297], ["H", "2i", 0.1783, 0.6574, 0.0976], ["H", "2i", 0.2465, 0.4229, 0.7113], ["H", "2i", 0.2998, 0.1524, 0.8842], ["H", "2i", 0.3224, 0.5037, 0.8874], ["H", "2i", 0.3676, 0.7524, 0.0542], ["H", "2i", 0.3864, 0.969, 0.8361], ["H", "2i", 0.4258, 0.6701, 0.8094], ["H", "2i", 0.4272, 0.255, 0.434], ["H", "2i", 0.5131, 0.4448, 0.6764], ["H", "2i", 0.4852, 0.957, 0.3838], ["Mn", "1a", 0, 0, 0], ["C", "2i", 0.06, 0.7776, 0.4338], ["C", "2i", 0.1064, 0.6613, 0.5381], ["C", "2i", 0.1964, 0.884, 0.3779], ["C", "2i", 0.2922, 0.6473, 0.5852], ["C", "2i", 0.3464, 0.5157, 0.6937], ["C", "2i", 0.379, 0.8739, 0.427], ["C", "2i", 0.4278, 0.7553, 0.5295], ["O", "2i", 0.0887, 0.17, 0.1154], ["O", "2i", 0.1222, 0.456, 0.1409], ["O", "2i", 0.2128, 0.7696, 0.0653], ["O", "2i", 0.255, 0.0604, 0.8534], ["O", "2i", 0.3589, 0.2929, 0.9738], ["O", "2i", 0.3951, 0.2023, 0.1926], ["S", "2i", 0.2402, 0.2819, 0.1072]], "relaxed_in": "r²SCAN+rVV10", "starting_structure": "a measured one from the Crystallography Open Database"}, "values": {"mean_charges_e": {"N": -1.16, "H": 0.32, "Mn": 1.62, "C": 0.01, "O": -1.38, "S": 4.06}, "charges_of_unlike_sites_e": {"H1": 0.06, "H2": 0.05, "H3": 0.51, "H4": 0.09, "H5": 0.65, "H6": 0.07, "H7": 0.63, "H8": 0.5, "H9": 0.64, "H10": 0.64, "H11": 0.51, "H12": 0.05, "H13": 0.07, "H14": 0.06, "C1": -0.04, "C2": -0.05, "C3": -0.03, "C4": -0.03, "C5": 0.3, "C6": -0.04, "C7": -0.06, "O1": -1.44, "O2": -1.43, "O3": -1.3, "O4": -1.27, "O5": -1.42, "O6": -1.42}, "mean_basin_volumes_Å3": {"N": 12.9, "H": 4.4, "Mn": 10.2, "C": 11.0, "O": 17.6, "S": 3.6}}, "ground_state": {"method": "r²SCAN+rVV10", "program": "our DFT code", "energy_above_hull_meV_per_atom": 114, "magnetic_order": "ferromagnetic", "kind_of_order_is_decided_in_this_method": false}, "notes_on_the_results": {"notes": ["The remaining notes are on the crystal's structure and ground state.", "Its volume ends 6% smaller than in the measured structure from which it began. The calculation leaves out thermal and zero-point expansion.", "The magnetic order is undecided, since the lowest states are too close to rank with confidence."]}, "run_times": {"this_property": ["Our DFT code, r²SCAN+rVV10 single point with Bader charges (59 atoms, 80 k-points, spin-polarised): 2.1 min on 16 vCPUs (AMD EPYC)."]}}